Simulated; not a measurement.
{"subject": "Segregation of Mo in place of W to the (112)[1-10] symmetric tilt boundary of WSi2 (C11b)", "series": ["Guests in place of W at the (112)[1-10] symmetric tilt boundary of WSi2 (C11b), in which the guest changes", "Mo in place of W at the grain boundaries of WSi2 (C11b), in which the boundary changes"], "method": "Plane-wave PAW r²SCAN, at a cutoff of 450 eV, with no spin–orbit coupling, zero-point energy or entropy. The periodic cell has 168 sites and one guest for every 0.82 nm² of the boundary, 9.1 Å from its images. Its size is fixed, and its second boundary, whose atoms are held, is 14.1 Å away. The learned potential PET-MAD proposed forms at the boundary from 24 starts. r²SCAN relaxed 2 of those forms, mostly the likeliest to be lowest. The perfect crystal, in a cell of 81 sites, was searched likewise. Throughout, the perfect crystal included, the guest replaces one W atom. It may prefer another sort of site, which isn't compared here. A guest beside a vacancy wasn't tried, and a large one may lie lower there. Relaxations ran to 0.015 eV/Å, looser than the program's default, on 5 k-points with a Gaussian smearing of 0.25 eV. Each energy is a single point on 24 k-points, at a smearing of 0.15 eV, with a search for lower electronic states, extrapolated to no smearing. In those the program solves a few k-points and interpolates to the rest, which isn't its default, and the search's trials take a coarser mesh. The other cells' meshes are about as dense. The other methods are such single points on r²SCAN's lowest structures, scaled to their own volume of WSi2: PBEsol (330 eV, lengths × 0.9988) and RPBE (330 eV, lengths × 1.011). Neighbours are an element's atoms up to 1.25 times as far as its nearest. A segregation energy is a form's energy less that of the guest's lowest form in the perfect crystal, so a negative one means that the boundary binds it. The perfect crystal's lowest form was also relaxed in r²SCAN in a cell of 432 sites. That changes its lowest energy by +0.00 eV in r²SCAN, +0.01 eV in PBEsol and +0.01 eV in RPBE, and the segregation energies count from there. Whether the guest would dissolve or precipitate isn't tested.", "known_errors": "In our tests on 6 cases in conducting compounds, twice the area moved the lowest segregation energy by 0.03 eV on average (3% of the mean size, and at most 0.05 eV), and the change in the work of separation by 0.02 eV on average (2% of the mean size, and at most 0.03 eV). Harder searches on other potentials found a form over 0.05 eV lower, in the bulk or at the boundary, in 1 of 20 random cases, and on the faces in 1 of 20. The wider cells were of NiAl, RuAl and TiN, the searches were in those, ZrN and TaN, and neither had a silicide or an antisite. In MoSi2 and WSi2 a defect's energy can converge slowly with the cell's size. So a weak binding's sign may differ at a lower coverage. ", "lab_check": "Too few measurements could be compared to pass or fail our segregation energies in conducting compounds. Against the only one, a loosely measured free energy in NiAl, r²SCAN bound the guest too strongly, by 438% of the measured size.", "clean_boundary": {"method": "r²SCAN", "crystal": "C11b", "disorientation_deg": 60.27, "energy_J_m2": 1.663, "excess_volume_A": 0.39, "work_of_separation_J_m2": 3.43, "roomiest_hole_radius_A": 2.3, "roomiest_hole_radius_in_the_bulk_A": 1.74, "repeat_in_coincidence_cells": 1, "found_by": "A search of 8,055 trials on interatomic potentials, ranked by the learned PET-MAD, varied the grains' slide, the boundary's number of atoms and its repeat, at the crystal's composition. r²SCAN relaxed the lowest candidates, and this is the lowest of those that ended soundly, or the simplest that ties with it. Another form lies within 3% of its energy."}, "in_the_perfect_crystal": [{"form": "in place of W", "r²SCAN": {"site_without_the_guest": {"neighbours": "10 Si at a mean 2.61 Å and 4 W at a mean 3.21 Å", "Voronoi_volume_A3": 13.4}, "guest_to_neighbours_A": {"Si": [2.61, 2.61, 2.61, 2.61, 2.61, 2.61, 2.61, 2.61, 2.61, 2.61], "W": [3.21, 3.21, 3.21, 3.21]}, "guest_Voronoi_volume_A3": 13.3, "largest_move_of_the_host_A": 0.0, "guest_Bader_charge_e": 0.18}}], "at_the_boundary": [{"form": "in place of W, 2.2 Å from the plane (the tightest site)", "such_places_per_nm2": 9.75, "r²SCAN": {"site_without_the_guest": {"neighbours": "9 Si at a mean 2.59 Å and 4 W at a mean 3.27 Å", "Voronoi_volume_A3": 14.6}, "guest_to_neighbours_A": {"Si": [2.45, 2.54, 2.56, 2.59, 2.59, 2.62, 2.63, 2.65, 2.65], "W": [3.16, 3.16, 3.38, 3.38]}, "guest_Voronoi_volume_A3": 14.5, "largest_move_of_the_host_A": 0.01, "guest_Bader_charge_e": 0.2, "segregation_energy_eV": -0.01}}, {"form": "in place of W, on the plane (the roomiest site)", "such_places_per_nm2": 4.88, "r²SCAN": {"site_without_the_guest": {"neighbours": "10 Si at a mean 2.69 Å and 4 W at a mean 3.38 Å", "Voronoi_volume_A3": 15.7}, "guest_to_neighbours_A": {"Si": [2.59, 2.59, 2.66, 2.66, 2.73, 2.73, 2.73, 2.73, 2.76, 2.76], "W": [3.38, 3.39, 3.39, 3.39]}, "guest_Voronoi_volume_A3": 15.7, "largest_move_of_the_host_A": 0.01, "guest_Bader_charge_e": 0.41, "segregation_energy_eV": 0.03}}], "lowest_form": {"segregation_energy_eV": {"r²SCAN": -0.01, "PBEsol": -0.02, "RPBE": -0.02}, "agreement": "In r²SCAN, PBEsol and RPBE the value is within 0.05 eV of zero."}, "cohesion": {"method": "The cell is parted at the weakest cut that was found for the clean boundary (others may be as weak) by 13 Å of vacuum, with a dipole correction, and relaxed. The change in the work of separation is the guest's energy on the faces less that in its lowest form at the boundary (Rice and Wang's measure), so a positive one strengthens it and a negative one embrittles it. This is ideal brittle parting, with no plasticity, and it matters only as far as the guest gathers there. r²SCAN relaxed 2 of the potential's forms on the faces.", "lab_check": "Too few measurements could be compared to pass or fail our changes to cohesion in conducting compounds. r²SCAN had the right sign for 0 of 2 guests that mechanical tests find to strengthen NiAl's boundaries, or for 2 of 2 with the guest left where the cut finds it. No other compound was checked.", "with_the_guest_in_its_lowest_form_on_or_just_under_either_face": {"form": "in place of W, 0.9 Å beneath the outermost plane of a face that ends in Si, though open to the vacuum", "r²SCAN": {"site_without_the_guest": {"neighbours": "7 Si at a mean 2.55 Å and 2 W at a mean 3.14 Å"}, "guest_to_neighbours_A": {"Si": [2.48, 2.51, 2.51, 2.51, 2.56, 2.63, 2.64], "W": [3.15, 3.15]}, "largest_move_of_the_host_A": 0.04, "guest_Bader_charge_e": 0.3, "change_in_work_function_eV": 0.01, "segregation_energy_eV": -0.04}, "change_in_work_of_separation_eV_per_guest": {"r²SCAN": -0.02, "PBEsol": -0.02, "RPBE": -0.01}, "at_this_coverage": {"r²SCAN": {"J_m2": 0.0, "percent_of_the_clean_work": -0.1}}, "agreement": "In r²SCAN, PBEsol and RPBE the value is within 0.05 eV of zero."}, "with_the_guest_left_where_that_cut_finds_it": "the same form"}, "structure": {"about": "The lowest form at the boundary, relaxed in r²SCAN, in Å, from the guest outwards. The boundary is normal to z.", "cell": [[9.084, 0.0, 0.0], [4.542, 9.029, 0.0], [0.0, 0.0, 28.266]], "atoms": "Mo 0.00 0.00 0.00; Si 0.00 2.19 1.08; Si 0.00 -0.01 -2.54; Si 0.00 -2.31 1.09; Si 2.27 1.13 -0.55; Si -2.27 1.13 -0.55; Si 0.00 2.25 -1.35; Si 0.00 -2.26 -1.34; Si 2.27 -1.04 0.87; Si -2.27 -1.04 0.87; W 2.27 -1.13 -1.89; W -2.27 -1.13 -1.89; W 2.27 1.18 2.21; W -2.28 1.18 2.21; Si 0.00 2.20 3.32; Si 0.00 -2.32 3.33; Si -2.27 1.13 -3.21; Si 2.27 1.13 -3.21; Si 2.27 -3.38 -0.55; Si -2.27 -3.38 -0.55; Si -2.27 3.47 0.87; Si 2.27 3.47 0.87; Si 2.27 -1.04 3.55; Si -2.27 -1.04 3.55; W 0.00 0.00 4.42; W -2.27 3.38 -1.89; W 2.27 3.38 -1.89; W 0.00 2.24 -3.89; W 0.00 -2.27 -3.90; W 0.00 4.51 0.00; W -4.54 0.00 0.00; W 2.27 -3.34 2.21; W -2.27 -3.34 2.21; Si 4.54 2.20 1.09; Si 0.00 4.51 -2.55; Si -2.27 -1.15 -4.51; Si 2.27 -1.15 -4.51; Si -2.27 -3.38 -3.21; Si 2.27 -3.38 -3.21; Si 0.00 -0.01 -5.20; Si -4.54 -0.01 -2.55; Si -4.54 -2.31 1.09; Si 4.54 2.25 -1.35; Si -4.54 -2.27 -1.35; Si -2.27 3.47 3.55; Si 2.27 3.47 3.55; Si 2.27 1.13 4.97; Si -2.27 1.13 4.97; Si 4.54 2.20 3.33; Si -2.27 3.36 -4.51; Si 2.27 3.36 -4.51; Si -4.54 -2.32 3.33; Si 0.00 2.25 5.77; Si 0.00 -2.27 5.77; W 0.00 4.51 4.42; W -4.54 0.00 4.42; W -2.27 1.11 -5.82; W 2.27 1.11 -5.82; W 4.54 2.24 -3.89; W -4.54 -2.27 -3.89; W 4.54 4.51 0.00; Si 2.27 -3.38 4.97; Si -2.27 -3.38 4.97; W 2.27 -1.13 6.31; W -2.27 -1.13 6.31; Si 0.00 2.22 -6.50; Si 0.00 4.50 -5.20; Si 4.54 4.51 -2.55; Si 0.00 -2.29 -6.50; Si -4.54 -0.01 -5.20; Si 0.00 -0.01 6.97; W -2.27 -3.41 -5.82; W 2.27 -3.41 -5.82; W 2.27 3.38 6.31; W -2.27 3.38 6.31; Si -2.27 -1.15 -7.16; Si 2.27 -1.15 -7.16; Si 4.54 2.25 5.77; Si -4.54 -2.27 5.77; W 4.54 4.51 4.42; W 0.00 -0.03 -7.82; Si 2.27 1.13 7.63; Si -2.27 1.13 7.63; Si -2.27 3.36 -7.16; Si 2.27 3.36 -7.16; Si 4.54 2.22 -6.50; Si 4.54 4.50 -5.20; Si -4.54 -2.29 -6.50; Si 0.00 4.50 6.97; Si -4.54 -0.01 6.97; W 0.00 2.24 8.32; W 0.00 -2.27 8.32; Si 2.27 -3.39 7.63; Si -2.27 -3.39 7.63; Si -2.27 1.10 -8.36; Si 2.27 1.10 -8.36; W 0.00 4.48 -7.82; W -4.54 -0.03 -7.82; Si -2.27 -1.15 8.93; Si 2.27 -1.15 8.93; Si -2.27 -3.41 -8.36; Si 2.27 -3.41 -8.36; Si 0.00 2.22 -9.16; Si 0.00 -2.30 -9.16; Si 4.54 4.50 6.97; Si 0.00 -0.01 9.62; W 4.54 2.24 8.32; W -4.54 -2.27 8.32; Si -2.27 3.36 8.93; Si 2.27 3.36 8.93; W -2.27 -1.16 -9.71; W 2.27 -1.16 -9.71; W 4.54 4.48 -7.82; Si 4.54 2.22 -9.16; Si -4.54 -2.30 -9.16; W -2.27 3.35 -9.71; W 2.27 3.35 -9.71; W -2.27 1.11 10.24; W 2.27 1.11 10.24; Si 0.00 -0.12 -10.58; Si 0.00 4.50 9.62; Si -4.54 -0.01 9.62; W -2.27 -3.41 10.24; W 2.27 -3.41 10.24; Si -2.27 1.15 -10.80; Si 2.27 1.15 -10.80; Si 0.00 2.22 10.92; Si 0.00 -2.29 10.92; Si 0.00 4.39 -10.58; Si -4.54 -0.12 -10.58; Si -2.27 -3.36 -10.80; Si 2.27 -3.36 -10.80; Si 4.54 4.50 9.62; Si -2.27 -1.15 11.58; Si 2.27 -1.15 11.58; Si 4.54 2.22 10.92; Si -4.54 -2.29 10.92; W 0.00 2.18 -11.92; W 0.00 -2.34 -11.92; W 0.00 -0.03 12.24; Si -2.27 3.36 11.58; Si 2.27 3.36 11.58; Si 4.54 4.39 -10.58; W 4.54 2.18 -11.92; W -4.54 -2.34 -11.92; Si -2.27 1.10 12.79; Si 2.27 1.10 12.79; W 0.00 4.48 12.24; W -4.54 -0.03 12.24; Si 0.00 -0.12 -13.26; Si -2.27 1.15 -13.04; Si 2.27 1.15 -13.04; Si -2.27 -3.41 12.79; Si 2.27 -3.41 12.79; Si -2.27 -3.36 -13.04; Si 2.27 -3.36 -13.04; Si 0.00 2.22 13.58; Si 0.00 -2.30 13.58; W 4.54 4.48 12.24; Si 0.00 4.39 -13.26; Si -4.54 -0.12 -13.26; W -2.27 -1.16 14.13; W 2.27 -1.16 14.13; Si 4.54 2.22 13.58; Si -4.54 -2.30 13.58; Si 4.54 4.39 -13.26; W -2.27 3.35 14.13; W 2.27 3.35 14.13"}, "run_times": ["relaxations with the learned potential PET-MAD, which propose the guest's sites, 3 runs (81 to 168 atoms): 63 to 143 s each on 16 vCPUs (AMD EPYC, Intel Xeon).", "r²SCAN relaxation, 11 runs (81 to 168 atoms): 49 to 663 s each on 8 vCPUs (AMD EPYC, AMD EPYC 9755, Intel Xeon).", "r²SCAN single point, with a search for lower electronic states, in the DFT code, 4 runs (81 atoms): 245 to 463 s each on 8 vCPUs (AMD EPYC, Intel Xeon).", "PBEsol stresses of the perfect crystal, for its lattice, in the DFT code (3 atoms): 22 s on 16 vCPUs (AMD EPYC).", "PBEsol single point, with a search for lower electronic states, in the DFT code, 4 runs (81 atoms): 85 to 254 s each on 8 vCPUs (AMD EPYC, Intel Xeon).", "RPBE stresses of the perfect crystal, for its lattice, in the DFT code (3 atoms): 25 s on 16 vCPUs (AMD EPYC).", "RPBE single point, with a search for lower electronic states, in the DFT code, 4 runs (81 atoms): 80 to 147 s each on 8 vCPUs (AMD EPYC).", "r²SCAN single point, with a search for lower electronic states, in the DFT code, 3 runs (168 atoms): 852 to 1,932 s each on 16 vCPUs (AMD EPYC, Intel Xeon, Intel Xeon 6975P-C).", "PBEsol single point, with a search for lower electronic states, in the DFT code, 2 runs (168 atoms): 275 to 292 s each on 16 vCPUs (AMD EPYC, Intel Xeon).", "RPBE single point, with a search for lower electronic states, in the DFT code, 2 runs (168 atoms): 265 to 528 s each on 16 vCPUs (AMD EPYC, Intel Xeon).", "r²SCAN single point, with a search for lower electronic states, in the DFT code, in which at least one calculation stopped for want of memory: 517 s on 16 vCPUs (Intel Xeon).", "r²SCAN single point, with a search for lower electronic states, in the DFT code (168 atoms): 636 s on 32 vCPUs (Intel Xeon).", "r²SCAN single point, with a search for lower electronic states, in the DFT code, 4 runs (168 to 432 atoms): 58 to 64 s each on one H100.", "PBEsol single point, with a search for lower electronic states, in the DFT code, 4 runs (168 to 432 atoms): 26 to 31 s each on one H100.", "RPBE single point, with a search for lower electronic states, in the DFT code, 4 runs (168 to 432 atoms): 26 to 31 s each on one H100.", "r²SCAN relaxation (432 atoms): 16 s on one H100."]}